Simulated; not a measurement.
{"formula": "NaTb(SO4)2·H2O", "space_group": "P3_121", "property": "surface energy and band edges", "of": {"face": "(1 0 -1 1)", "terminations": ["O, with O at 0.70 Å, H at 0.99 Å and NaSO at 1.35 Å beneath it as cut", "O, with Na at 0.56 Å, O at 0.70 Å, H at 0.99 Å and NaSO at 1.35 Å beneath it as cut"]}, "method": {"name": "r²SCAN on a slab", "program": "our DFT code"}, "notes": ["The cut isn't flat, but goes round some atoms.", "The cut breaks 10.4 Na–O (2.37 to 2.90 Å) and 4.2 Tb–O (2.37 to 2.40 Å) bonds per nm², besides 2.1 H···O (2.22 Å) hydrogen bonds, for the two new faces together.", "The slab's two sides differ, so its energy and stress are their means, and any pair of numbers is in the order of the terminations.", "The slab is bare and stoichiometric. A learned potential (PET-OMat) chose its cut.", "The remaining notes are on the crystal's structure and ground state.", "Tb is calculated as trivalent, with its 4f electrons held in the core, so their moment and levels are left out. Its PAW file is pslibrary's, regenerated with an added f projector that was set by agreement with VASP.", "Tb's filled 4f level can really lie above the anions' bands, and narrow the gap greatly.", "The gap in r²SCAN is usually too narrow, unless a real 4f level lies inside it."], "caution": "Some of these results are doubtful; see the notes after them.", "values": {"mean_surface_energy_J_per_m2": null, "ionisation_energy_eV": null, "electron_affinity_eV": null}, "structure": {"cell": {"a": 6.848, "c": 12.687}, "sites": [["Na", "3a", 0.4733, 0, "1/3"], ["Tb", "3b", 0.4369, 0, "5/6"], ["H", "6c", 0.0425, 0.9506, 0.5432], ["S", "6c", 0.014, 0.4567, 0.4074], ["O", "3b", 0.0878, 0, "5/6"], ["O", "6c", 0.126, 0.3846, 0.9947], ["O", "6c", 0.1274, 0.6209, 0.8503], ["O", "6c", 0.1332, 0.6485, 0.3339], ["O", "6c", 0.1725, 0.414, 0.4682]], "relaxed_in": "r²SCAN", "starting_structure": "a calculated one from the Materials Project", "slab": {"atoms": 135, "thickness_A": 16.1, "surface_cell": {"a": 6.85, "b": 14.42, "gamma": 76.3}}}, "ground_state": {"method": "r²SCAN", "program": "our DFT code", "energy_above_hull_meV_per_atom": 0, "magnetic_order_without_4f_moments": "none"}, "notes_on_the_results": {"notes": ["As cut, the slab has an electric field inside, from a polar cut or from charge that passes between its sides, and it wasn't relaxed. Another termination of this face needn't have one. Such a field tilts a slab's levels, and makes its energy depend on its thickness. So its figures are unreliable, and none is given as a value."], "on_the_method": {"known_error": "None applies, since it gives no value."}}, "run_times": {"this_property": ["The learned potential PET-OMat, first guess at the structure, which DFT may not use (45 atoms): 14 s on 4 vCPUs (AMD EPYC).", "The learned potential PET-OMat, screening and relaxations of candidate slabs, 6 runs: from 8 s (at most 128 atoms) to 28 min (at most 200 atoms, 8 faces) on 16 vCPUs (AMD EPYC), summing to 61 min.", "Our DFT code, r²SCAN single point, 22 runs: from 16 s (90 atoms, 2 k-points, cell with vacuum) to 8.6 min (135 atoms, 32 k-points, cell with vacuum) on 16 vCPUs, summing to 50 min.", "Our DFT code, r²SCAN single point, 4 runs (45 atoms): from 76 s (32 k-points) to 1.7 min (30 k-points) on 4 vCPUs (Intel Xeon), summing to 5.9 min.", "Our DFT code, r²SCAN relaxation in a fixed cell, 8 runs (cell with vacuum): from 57 s (90 atoms, 6 k-points, 12 steps) to 8.4 min (270 atoms, 4 k-points, 9 steps) on 16 vCPUs, summing to 29 min.", "Our DFT code, r²SCAN single point with band energies, 4 runs (cell with vacuum): from 3.9 min (135 atoms, 6 k-points, bands at 17 k-points) to 13 min (270 atoms, 4 k-points, bands at 14 k-points) on 16 vCPUs (Intel Xeon), summing to 31 min.", "Our DFT code, r²SCAN single point with band energies (45 atoms, 18 k-points, bands at 1 k-point): 36 s on 4 vCPUs (Intel Xeon).", "Our DFT code, HSE06 single point with band energies (45 atoms, 18 k-points, bands at 1 k-point): 3.9 min on 16 vCPUs (Intel Xeon).", "Our DFT code, HSE06 single point, 2 runs (90 atoms, 2 k-points, cell with vacuum): 12 to 18 min each on 16 vCPUs.", "Our DFT code, HSE06 single point, 2 runs (180 atoms, 2 k-points, cell with vacuum): 1.7 to 2.1 h each on 32 vCPUs (Intel Xeon).", "Together these used 177 vCPU-hours.", "These runs were for 6 cuts of its faces together."]}}